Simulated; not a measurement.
{"formula": "Mg2CoIn3", "space_group": "P6_3/mmc", "property": "magnetic ground state among collinear orders", "method": {"name": "r²SCAN", "program": "dft", "known_error": "On metals of V to Ni other than oxides and halides in our tests, it told rightly whether a magnet has a net moment or is an antiferromagnet in 82 of 96, made strong magnets' net moments 14% too large on average, and gave moments to 13 of 22 that have no magnetic order. Its competing phases and elements may have used any of our builds. Put on one zero, their energies agreed within 0.13 meV per atom in nine of ten, but about one magnetic run in fifty ended in another state."}, "notes": ["The moments are spins alone, and a site's is that within a sphere whose radius is about 0.4 of its atom's shortest bond.", "r²SCAN puts the magnetic metals Cr, Fe and Co too low in energy beside many of their compounds, so one that has been made can seem unstable, most of all where that element is among its competing phases.", "Plain r²SCAN's moments in the antiferromagnetic metals that we tested were about right where the measured ones are large, but 1 to 2 μB too high where those are about 2 μB or less. Plain r²SCAN also gives moments, small or large, to many metals that have no magnetic order."], "caution": "Some of these results are doubtful; see the notes after them.", "values": {"magnetic_order": "antiferromagnetic", "kind_of_order_is_decided_in_this_method": true, "net_moment_μB_per_formula_unit": 0.0, "site_moments_μB": {"Co": [1.28, -1.28]}, "list_of_orders": [{"order": "the ground state's order (spins opposed in none of the Co–Co pairs at 4.17 Å and 2/3 at 5.87 Å)", "energy_meV_per_magnetic_atom": -22}, {"order": "spins opposed in half of the Co–Co pairs at 4.17 Å and 2/3 at 5.87 Å", "energy_meV_per_magnetic_atom": -13.8}, {"order": "spins opposed in half of the Co–Co pairs at 4.17 Å and none at 5.87 Å", "energy_meV_per_magnetic_atom": -5.8}, {"order": "spins opposed in all of the Co–Co pairs at 4.17 Å and none at 5.87 Å", "energy_meV_per_magnetic_atom": -4.6}, {"order": "parallel spins", "energy_meV_per_magnetic_atom": 0}]}, "structure": {"cell": {"a": 5.872, "c": 8.368}, "sites": [["Mg", "4f", "1/3", "2/3", 0.0576], ["Co", "2a", 0, 0, 0], ["In", "6h", 0.8344, 0.6688, 0.25]], "relaxed_in": "r²SCAN", "starting_structure": "a guess, made by putting other elements into a known structure and scaling its cell"}, "ground_state": {"method": "r²SCAN", "program": "dft", "energy_above_hull_meV_per_atom": 198}, "notes_on_the_results": {"notes": ["By their coarse meshes of k-points, the list's energies can be several meV off.", "Spins are parallel out to 4.18 Å, and opposed in 2/3 of the Co–Co pairs at 5.87 Å and in 2/3 at 7.21 Å. The spins form alternating (100) layers, 5.1 Å apart.", "This is the lowest state found from seven collinear starts. The list's distances and energies, per Co, are from rougher runs with fewer k-points, on the structure to which parallel spins first relaxed. With the two compared states relaxed and with the full k-points, this state lies 15.9 meV per Co below parallel spins. The list leaves out further states, from −2.3 up.", "Parallel spins gain 10.5 meV per Co by a distortion that changes the crystal's symmetry, to which an opposed order led, and the comparison allows for that.", "In its magnetic order, a distortion strains the crystal by up to 0.6% and shifts atoms by up to 0.02 Å, which is averaged out in the structure that is given."]}}